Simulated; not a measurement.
{"formula": "NaPt3B", "space_group": "P6/mmm", "property": "optical response and colour of a metal", "method": {"name": "r²SCAN", "program": "dft", "known_error": "In our tests on 21 metals, its reflectance near 633 nm missed the measured one by 4 percentage points in the median, but by 19 to 28 in copper, TiN and AuAl₂, and in an earlier test by 38 in VN."}, "notes": ["The spectrum is that of independent particles, without local fields or spin–orbit coupling. The free electrons' damping isn't calculated, but taken as 0.1 eV. The transitions between bands are smeared by 0.1 eV, and their lifetimes, which would smooth peaks and dips, are left out.", "A reflectance is a flat surface's at normal incidence, and the colour is that of its mirror reflection in daylight. They and ε are means over polarisations. The film is free-standing and has that mean ε, and the sunlight is AM1.5G. The sphere is far smaller than the wavelength, and a value for a range is a mean over photon energy.", "The lowest plasmon is taken as the first energy at which ε₁ rises through zero with an ε₂ under 2, or under 5 if that zero is sharp. The strongest peak of energy loss can lie far higher. Over 8 eV ε₁ often grazes zero, so the plasmon can be many eV wide, and another zero could have counted. Its energy hasn't been tested against measurement."], "caution": "The crystal's structure or ground state is in some doubt; see the notes after the results.", "values": {"unscreened_plasma_energy_of_free_electrons_eV": 5.44, "least_unscreened_plasma_energy_over_polarisations_eV": 5.21, "polarisation_of_plasmon_and_onset": "along c", "lowest_plasmon_eV": 16.75, "interband_onset_eV": null, "reflectance_percent": {"450 nm": 59, "550 nm": 59, "633 nm": 63, "650 nm": 64}, "permittivity_at_633_nm": {"ε1": -9.4, "ε2": 18}, "interband_ε2": {"0.5 eV": 43, "0.75 eV": 48, "1 eV": 33, "1.25 eV": 24, "1.5 eV": 27, "2 eV": 16, "3 eV": 10, "5 eV": 4.7}, "plasmonic_quality_−ε1/ε2_at_633_nm": 0.53, "colour_CIELAB": {"L*": 82, "a*": 1, "b*": 1, "C*": 1}, "sunlight_absorbed_by_an_opaque_piece_percent": 35, "daylight_through_a_10_nm_film_percent": 26, "width_of_hyperbolic_range_eV": 0.0, "absorption_of_a_small_sphere_in_water_um2_per_um3": {"400 to 700 nm": 20, "700 to 1350 nm": 4.7}, "mean_interband_ε2_from_800_to_2500_nm": 34}, "structure": {"cell": {"a": 5.56, "c": 5.523}, "sites": [["Na", "1a", 0, 0, 0], ["Na", "1b", 0, 0, 0.5], ["Pt", "6i", 0.5, 0, 0.2577], ["B", "2c", "1/3", "2/3", 0]], "relaxed_in": "r²SCAN", "starting_structure": "a calculated one from the Materials Project"}, "ground_state": {"method": "r²SCAN", "program": "dft", "energy_above_hull_meV_per_atom": 0, "magnetic_order": "none"}, "notes_on_the_results": {"notes": ["The free electrons' plasma energy is 5.44 eV (5.2 across c and 5.9 along c). The plasmon is given for light polarised along c, where the crystal conducts best. That polarisation's ε₁ first rises through zero at 2.08 eV, but with an ε₂ of 15 that is too damped to count as a plasmon. The lowest zero that is sharp, or has little loss, is the plasmon at 16.75 eV.", "Up to 8 eV, the mean ε₂ of the transitions between bands has a local peak of 5.1 at 6.9 eV. For light polarised along c, the ε₂ of the transitions between bands is already over 1 at 0.3 eV, the lowest energy that is looked at, so no onset is given. A clear window, in which it stays under 1 just above the plasmon, is looked for only where the plasmon lies under 5 eV.", "At 633 nm, by axis, ε is −13 + 20i across c and −2.3 + 13i along c. Depending on the polarisation, it reflects 68% across c and 51% along c, a contrast of 18 points by the unrounded values.", "The absorption of a small sphere of it in water has no strong, clear peak between 0.5 and 5 eV, but rises to 81 μm² per μm³ by 5 eV. The sphere's plasmon needs ε₁ near −3.5 and a small ε₂.", "From 4.68 eV to 5.74 eV, ε₁ is negative for one polarisation and positive for another, and that is the widest of several such stretches. But to count as hyperbolic it has to be larger in size than ε₂ in both, and no such range is 0.05 eV wide. Within that stretch it comes nearest at 5.59 eV, where ε is 0.74 + 4.6i across c and −0.59 + 3.5i along c.", "The remaining notes are on the crystal's structure and ground state.", "Learned potentials relaxed some other structures of this formula and put them higher, and DFT didn't calculate them, so one may still be lower."]}, "run_times": {"this_property": ["r²SCAN single point with independent-particle optics (10 atoms, 8×8×8 k-mesh, 76 empty bands): 38 min on 4 vCPUs (AMD EPYC)."]}}